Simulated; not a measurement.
{"formula": "LaRu2AsN", "space_group": "Cmcm", "property": "plasma frequency and Fermi velocity", "method": {"name": "r²SCAN", "program": "The DFT code and BoltzTraP2 26.3.1", "known_error": "In our tests on 28 metals, its plasma frequencies missed the measured ones by 13% in the median and were mostly too high, most of all in the magnets Fe and FeSn, at 1.7 and 2.6 times the measured."}, "notes": ["BoltzTraP2 interpolated the bands from 565 irreducible k-points. The sums over the Fermi surface are at 300 K, without spin–orbit coupling. The plasma frequency is Drude's, unscreened. All electrons are taken to have one mean free path λ, which isn't calculated. Correlations that make electrons heavier are left out."], "structure": {"cell": {"a": 3.919, "b": 11.339, "c": 7.279}, "sites": [["La", "4c", 0, 0.4546, 0.25], ["Ru", "8f", 0, 0.163, 0.052], ["As", "4c", 0, 0.7295, 0.25], ["N", "4a", 0, 0, 0]], "relaxed_in": "r²SCAN", "starting_structure": "a calculated one, made by putting other elements into a structure from the Materials Project or the Crystallography Open Database and relaxing it with the learned potential PET-OMat"}, "values": {"plasma_frequency_eV": 3.36, "rms_fermi_velocity_1e5_m_per_s": 3.87, "resistivity_times_mean_free_path_1e-16_ohm_m2": 17.8, "lowest_plasma_frequency_eV": 2.75, "highest_plasma_frequency_eV": 3.93, "resistivity_times_mean_free_path_along_best_axis_1e-16_ohm_m2": 13.7, "resistivity_times_mean_free_path_along_worst_axis_1e-16_ohm_m2": 25.5}, "ground_state": {"method": "r²SCAN", "program": "dft", "energy_above_hull_meV_per_atom": 27, "magnetic_order": "none"}, "notes_on_the_results": {"notes": ["The plasma frequency is 3.93 eV along c, 3.28 along b and 2.75 along a, with a root mean square of 3.36. On their own k-mesh, these sums have 0.47 states per eV and atom at the Fermi level.", "The resistivity times λ is 13.7 × 10⁻¹⁶ Ω m² along c, 17.8 along b and 25.5 along a, with a harmonic mean of 17.8."]}, "run_times": {"this_property": ["r²SCAN single point with band energies, 5 runs (10 atoms, 300 k-points): from 9 s (bands at 99 k-points) to 20 s (bands at 320 k-points) on 16 vCPUs (AMD EPYC), summing to 76 s.", "BoltzTraP2, band interpolation and Boltzmann transport, 3 runs (10 atoms, 6 bands): from 3 s (228 irreducible k-points) to 5 s (99 irreducible k-points) on 4 vCPUs (Intel Xeon), summing to 12 s.", "Together these used 21 vCPU-minutes."]}}